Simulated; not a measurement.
{"formula": "Sr2NiWO6", "space_group": "I4/m", "property": "band gap", "method": {"name": "HSE06, without phonons or spin–orbit coupling, but for the values that name the coupling", "program": "dft", "known_error": "In our tests on 44 magnetic insulators of 3d metals, HSE06 missed the measured gap, mostly an edge of absorption, by 0.7 eV on average, and was usually too wide."}, "notes": ["Whether the gap is direct is judged in the zone of the magnetic cell, which is twice as large as the crystal's primitive cell and folds its bands.", "Excitations within a partly filled d shell can absorb light far below this gap.", "That is with the moments along c, and is only an estimate, since a magnet's band edges may be other states in the two methods.", "The remaining notes are on the crystal's structure and ground state.", "r²SCAN+U can choose the wrong magnetic order, or give one to a crystal that really has none."], "structure": {"cell": {"a": 5.555, "c": 7.968}, "sites": [["Sr", "4d", 0, 0.5, 0.25], ["Ni", "2a", 0, 0, 0], ["W", "2b", 0, 0, 0.5], ["O", "4e", 0, 0, 0.2591], ["O", "8h", 0.222, 0.2962, 0]], "relaxed_in": "r²SCAN+U (U = 2.4 eV on Ni and 3 eV on W)", "starting_structure": "a measured one from the Crystallography Open Database"}, "values": {"band_gap_eV": 4.35, "gap_type": "indirect, but nearly direct", "least_direct_gap_eV": 4.38, "band_gap_with_spin_orbit_eV": 4.3, "sizes_of_the_largest_moments_within_atomic_spheres_μB": {"Ni": 1.73}}, "measured": ["The measured optical gap is 3.17 eV, from a Tauc plot for direct transitions, at room temperature, by diffuse reflectance, on a powder, taken here to be of the form with space group I4/m (Mohamed Saadon et al., Scientific Reports, 2023).", "A measured optical gap includes the effect of vibrations, which usually narrow it, by as much as 1 eV in the widest gaps. The exciton's binding lowers it too, and only some calculations include that. It can lie above a calculated one where the gap is indirect or forbidden, or where it is read from a Tauc plot, which depends on the kind of transition that is assumed.", "Measured: band gap 3.3 eV (powder, UV-vis diffuse reflectance).", "Measured: ordered moment 1.9 μB (tetragonal B-site ordered double perovskite, for Ni, 1.5 K, neutron powder diffraction)."], "ground_state": {"method": "r²SCAN+U", "program": "dft", "energy_above_hull_meV_per_atom": 0, "band_gap_eV": 3.49, "band_gap_with_spin_orbit_eV": 3.45, "magnetic_order": "antiferromagnetic"}, "notes_on_the_results": {"notes": ["The gap with spin–orbit coupling is HSE06's, less the 0.05 eV that the coupling takes from the gap in r²SCAN+U on this structure."]}, "run_times": {"this_property": ["HSE06 single point with band energies (20 atoms, 24 k-points, bands at 2 k-points, spin-polarised): 5.0 min on 16 vCPUs (AMD EPYC)."]}}